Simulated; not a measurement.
{"property": "binding energies and charge levels of a defect pair", "host": "rutile GeO₂", "formula": "GeO2", "space_group": "P4_2/mnm", "defect": "Si on a site of Ge next to Si on a site of Ge", "symbol": "Si_Ge–Si_Ge", "method": "The defects' values and the gaps are calculated by DFT, and not measured. The main ones are the hybrid HSE06's, with PBE0's and r²SCAN's beside them where those were obtained. The program is the DFT code, a plane-wave PAW code, at 420 eV, with one mean-value k-point in each supercell. In every functional the cell is held at r²SCAN's lattice, and the host's sites and the distances between them are r²SCAN's. At each charge r²SCAN relaxed many starts in the small cell (sites, bonds made or broken, spins and random moves), and the best of those in the main cell. HSE06 then relaxed the best few at the charges that might be stable, with further starts where a carrier might settle on one atom. PBE0, whose gap is wider, relaxed HSE06's lowest states again. Charged cells have Kumagai and Oba's correction (Phys. Rev. B 89, 195205), by our own code, with the static permittivity. Band edges are the perfect crystal's in the same functional, a hybrid's from a coarse mesh plus r²SCAN's change to a fine one, and they aren't shifted to the measured gap. As a check of the size, r²SCAN's lowest structures were relaxed again in the large cell. There is no spin–orbit coupling, dispersion term or vibrational energy. Each run's spin is collinear and fixed. Open shells with no net spin were tried only on dangling bonds in a covalent crystal, or where some moments had turned over by themselves. Holes on separate anions were mostly tried only with parallel spins, so their net spin is undecided.", "known_error": "Against 60 measured levels of pairs, most of them in Si and none a deep one in an oxide, this method's HSE06 missed by 0.09 eV on average and by at most 0.42, so close levels or spins may be in the wrong order, and 14 of the 60 came out metastable or at or beyond a band's edge. Against 18 measured binding energies HSE06 missed by 0.21 eV on average and by at most 0.74, nearly always binding too strongly. Other functionals' values weren't checked against measurements. Levels in wide-gap oxides and nitrides are probably less sure, since they move with the share of exact exchange. The large cell moved about 95% of r²SCAN's levels and bindings by 0.09 eV or less, though it tends to move a layered host's further. Searching 61 defects again, with three times the random moves, found a lower state in HSE06 for 5 of them, by 0.2 to 0.5 eV, and at 7 of 183 stable charges.", "definitions": "The two parts are nearest neighbours of their kinds of site, and an interstitial lies beside its partner or on an atom beside it. A binding energy is the separate parts' energy less the pair's, so it's positive where they attract. At a fixed charge the parts share it in the cheapest way that their counted states allow, which may leave a hole (h⁺) or an electron (e⁻) to the crystal. At a given Fermi level each has its own stable charge, and electrons come and go at that level. A neutral defect is the lowest of its neutral state and its charged ones with their carriers given to the crystal, at the band's edge or self-trapped. Each charge has the lowest sites, shape and spin that were found for it, so a level may join states on unlike sites. Levels are thermodynamic. Stable charges, structures and unlabelled values are HSE06's. A level at or just beyond an edge is of a localised state, and may lie inside the real gap, above all where HSE06's is too narrow. Another functional's values are for the same charges, from its own valence band, and may lie outside its own gap. They're left out where no such state was obtained in it, or its lowest isn't counted. A state isn't counted if a carrier has over 30% of its weight spread on the far half of the atoms, so shallow, hydrogen-like levels are missing, and such a donor or acceptor shows as charged across the gap. Nor is one in which the host breaks down at an extreme charge, by joining its anions with more holes than the parts bring or by further atoms leaving their sites, though most that have a milder charge's shape do count, as do most pairs with v_O at +2. Such states weren't searched in full. A state's energy is its cell's less the perfect cell's, with its electrons exchanged at the valence band's top and no reservoir for its atoms. Its nearest atoms are in Å from its middle. An atom's moment is the spin in its share of the cell, which can be a neighbour's dangling bond's. A small v is a vacancy.", "notes_with_values_in_HSE06_unless_they_name_another_method": [], "band_gap_eV": {"HSE06": 3.74, "PBE0": 4.47, "r2SCAN": 2.52}, "binding_energies": {"at_fixed_charge": [{"reaction": "Si_Ge(0) + Si_Ge(0) → Si_Ge–Si_Ge(0)", "binding_eV": {"HSE06": -0.03, "PBE0": -0.03, "r2SCAN": -0.03, "r2SCAN_in_the_large_cell": -0.02}}], "by_fermi_level_in_HSE06": [{"fermi_level": "the valence band's top", "reaction": "Si_Ge(0) + Si_Ge(0) → Si_Ge–Si_Ge(0)", "binding_eV": {"HSE06": -0.03}}, {"fermi_level": "mid-gap", "reaction": "Si_Ge(0) + Si_Ge(0) → Si_Ge–Si_Ge(0)", "binding_eV": {"HSE06": -0.03}}, {"fermi_level": "the conduction band's bottom", "reaction": "Si_Ge(0) + Si_Ge(0) → Si_Ge–Si_Ge(0)", "binding_eV": {"HSE06": -0.03}}], "between_neutral_defects_in_HSE06": {"binding_eV": {"HSE06": -0.03}, "with_their_carriers_in_the_crystal": []}, "further_apart_in_r2SCAN": {"charge": 0, "about": "Some pairings beyond nearest neighbours, on the nearest pair's kinds of site, each relaxed once at its spin, with no search. A negative energy means that it's bound more strongly.", "pairings": [{"sites_apart_Å": 4.41, "energy_above_the_nearest_pair_eV": {"r2SCAN": -0.04}}]}}, "stable_charges_in_HSE06": [0], "charge_transition_levels": [], "parts_alone": {"Si_Ge": {"stable_charges_in_HSE06": [0], "charge_transition_levels": []}}, "states": [{"method": "HSE06", "charge": 1, "stable_for_fermi_levels_eV": null, "net_spin_μB": 1, "structure": "One Si lies on a 6-fold site of Ge, with 6 O at 1.73 to 2.04 Å. One Si lies on a 6-fold site of Ge, with 6 O at 1.74 to 1.90 Å. Those two atoms are 3.65 Å apart. Its largest moments, in μB, are 0.77 on O.", "energy_eV": {"HSE06": 7313.47}, "of_which_Kumagai_Oba_correction_eV": 0.012}, {"method": "HSE06", "charge": 0, "stable_for_fermi_levels_eV": [0.0, 3.74], "net_spin_μB": 0, "structure": "One Si lies on a 6-fold site of Ge, with 6 O at 1.79 to 1.88 Å. One Si lies on a 6-fold site of Ge, with 6 O at 1.78 to 1.85 Å. Those two atoms are 3.39 Å apart.", "energy_eV": {"HSE06": 7313.406}, "of_which_Kumagai_Oba_correction_eV": 0, "nearest_atoms": ["Si 1.09 1.09 -0.71", "Si -1.09 -1.09 0.71", "O -0.27 -0.27 2.07", "O 0.27 1.94 0.64", "O -1.92 -1.92 -0.64", "O 1.94 0.27 0.64", "O 0.26 1.91 -2.06", "O 1.91 0.26 -2.06", "O -1.93 -1.93 2.07", "O -0.24 -0.24 -0.64", "O 0.21 -2.41 0.71", "O -2.41 0.21 0.71", "O 2.41 2.41 -0.72"], "next_state_found": {"method": "HSE06", "higher_by_eV": {"HSE06": 0.05}, "net_spin_μB": 0, "structure": "One Si lies on a 6-fold site of Ge, with 6 O at 1.80 to 1.84 Å. One Si lies on a 6-fold site of Ge, with 6 O at 1.80 to 1.84 Å. Those two atoms are 2.80 Å apart."}}], "search": {"charges_tried": [-2, -1, 0, 1], "r2SCAN_relaxations_in_the_small_cell": 156, "r2SCAN_relaxations_in_the_main_cell": 7, "HSE06_relaxations": 6}, "host_crystal": {"lattice": "relaxed in r²SCAN", "primitive_cell_Å": ["0.0000 0.0000 2.8698", "4.4105 0.0000 0.0000", "0.0000 4.4105 0.0000"], "atoms_Å": ["Ge 0.0000 0.0000 0.0000", "Ge 2.2052 2.2052 1.4349", "O 1.3496 1.3496 0.0000", "O 3.0609 3.0609 0.0000", "O 0.8556 3.5549 1.4349", "O 3.5549 0.8556 1.4349"], "static_permittivity_in_r2SCAN_xx_yy_zz": [14.1, 14.1, 10.4], "supercells": {"small": {"atoms": 84, "nearest_image_Å": 9.7}, "main": {"atoms": 144, "nearest_image_Å": 12.3, "matrix": [[3, 0, 2], [-3, 2, 0], [-3, 0, 2]], "k_point": [0.23, -0.23, 0.25]}, "large": {"atoms": 360, "nearest_image_Å": 16.4}}}, "run_times": ["search of many r²SCAN relaxations, four at a time, in the small cell, 5 runs (84 atoms): 367 to 1,287 s each on 16 vCPUs (AMD EPYC).", "r²SCAN relaxation, in the main cell, 9 runs: 38 to 141 s each on 8 vCPUs (AMD EPYC).", "HSE06 band edges, in the primitive cell (6 atoms): 9 s on 32 vCPUs (AMD EPYC).", "r²SCAN band edges, in the primitive cell, 2 runs (6 atoms): 5 to 11 s each on 32 vCPUs (AMD EPYC).", "HSE06 relaxation, in the main cell, 7 runs: 5 to 14 s each on one H100.", "r²SCAN relaxation, in the large cell, 2 runs: 5 to 6 s each on one H100.", "PBE0 relaxation, in the main cell, 3 runs: 5 to 9 s each on one H100.", "PBE0 band edges, in the primitive cell (6 atoms): 12 s on 32 vCPUs (AMD EPYC)."]}